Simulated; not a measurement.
{"formula": "SrCuSbSe3", "space_group": "P2_1/m", "property": "refractive index and optical absorption", "method": {"name": "r²SCAN+rVV10 by independent particles, moved to HSE06's gap, without excitons, local fields, phonons or spin–orbit coupling", "program": "dft", "known_error": "In our tests on 54 crystals with direct gaps over 1.2 eV, it missed the refractive index measured below the gap by 3% on average, while Abbe numbers were about a quarter too high, and absorption near the edge was often only half the measured."}, "notes": ["If p, d or f levels of Sb form a band edge, spin–orbit coupling mixes them, which can brighten a weak or forbidden transition, though not one that parity forbids, and can shrink the spread between polarisations.", "The onsets share the error of HSE06's gap. In our tests on 80 compounds of Cu or Ag, HSE06 missed the measured gap by 0.35 eV on average, and was usually too narrow.", "Coordinates of k are in the reciprocal axes of the conventional cell.", "The remaining notes are on the crystal's structure and ground state.", "r²SCAN+rVV10 puts Cu's and Ag's filled d levels too high, so such a compound's gap is typically 0.6 to 1.1 eV too narrow, and can close."], "caution": "Some of these results are doubtful; see the notes after them.", "structure": {"cell": {"a": 8.588, "b": 4.071, "c": 8.912, "beta": 103.3}, "sites": [["Sr", "2e", 0.1812, 0.25, 0.2443], ["Cu", "2e", 0.0721, 0.25, 0.5773], ["Sb", "2e", 0.6677, 0.25, 0.158], ["Se", "2e", 0.1061, 0.25, 0.8689], ["Se", "2e", 0.5652, 0.25, 0.8278], ["Se", "2e", 0.7793, 0.25, 0.4837]], "relaxed_in": "r²SCAN+rVV10", "starting_structure": "a calculated one from the Alexandria database"}, "values": {"refractive_index_at_long_wavelengths": 3.11, "electronic_permittivity": 9.64, "refractive_index_at_589_nm": 3.72, "refractive_index_at_589_nm_by_polarisation": {"at 25° from a": 3.47, "at 38° from c": 3.83, "along b": 3.84}, "birefringence_at_long_wavelengths": 0.136, "birefringence_at_589_nm": 0.372, "abbe_number": null, "onset_of_direct_absorption_at_1_per_μm_eV": 1.89, "onset_above_band_gap_eV": 0.49, "onset_of_direct_absorption_at_10_per_μm_eV": 2.54, "direct_absorption_at_589_nm_per_μm": 1.7, "efficiency_of_an_ideal_solar_cell_0.5_μm_thick_by_direct_absorption_percent": 19.1}, "ground_state": {"method": "r²SCAN+rVV10", "program": "dft", "energy_above_hull_meV_per_atom": 49, "magnetic_order": "none"}, "notes_on_the_results": {"notes": ["Every transition is moved up by 0.63 eV, which makes the least direct gap 1.44 eV, as in HSE06. The band gap in HSE06 is 1.39 eV, and without phonons nothing is absorbed between the two.", "The transition across r²SCAN+rVV10's least direct gap, at a point near k = (0.52, 0, −0.14), is weak: its Kane energy 2|p|²/m is 0.02 eV, as a mean over polarisations. The first transition at that point whose mean Kane energy is 1 eV or more lies 1.34 eV higher.", "Direct absorption that is under 1 per μm, but can still matter in a thick piece, begins at the least direct gap of 1.44 eV.", "Some polarisation reaches 1 per μm at 1.71 eV, and at 2.12 eV all of them do, a spread of 0.41 eV. The first polarisation lies along a and the last at 40° from c, 61° apart.", "Up to 8 eV, the mean ε₂, smoothed, has a peak of 15 at 4.3 eV.", "Light of 589 nm lies above the direct gap, so the index there is the real part of a complex one, which we haven't tested and which can change fast with the wavelength. The mean index rises by 0.4797 from 656 to 486 nm, for an Abbe number of 5.7, which doesn't count, since the crystal absorbs at or near those wavelengths.", "Sunlight (AM1.5G) offers 33.1 mA/cm² above the band gap of 1.39 eV, of which a film 500 nm thick on a mirror, with no reflection at its front, absorbs 19.2. With only the radiative loss of a perfect absorber with that gap, a film's efficiency would be 19.1%.", "Spin–orbit coupling, which is left out, narrows the least direct gap by 0.12 eV, and may move the onsets by as much."]}, "run_times": {"this_property": ["HSE06 single point with band energies (12 atoms, 48 k-points, bands at 4 k-points): 72 s on 16 vCPUs (AMD EPYC).", "r²SCAN+rVV10 single point with independent-particle optics (12 atoms, 100 k-points, 66 empty bands): 29 min on 4 vCPUs (AMD EPYC).", "r²SCAN+rVV10 single point with independent-particle optics (12 atoms, 100 k-points, 1 k-point for the optics, 29 empty bands): 21 s on 16 vCPUs (AMD EPYC).", "Together these used 2.3 vCPU-hours."]}}